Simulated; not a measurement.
{"material": "amorphous SiO₂/largely crystalline HfO₂ with an oxide layer of 50% Ge and 50% Ti", "family": "dipole layers between amorphous silica and largely crystalline hafnia", "design": {"dopant": "Ge", "codopant": "Ti", "share": 50}, "added_cations_1e14_per_cm2": {"Ge": 3.63, "Ti": 3.63}, "method": "Learned potentials made this structure. NEP89 quenched the two films, and PET-MAD relaxed them, and then, with every mass set to 25 u, melted the middle of the stack at 5000 K, held it at 3200 K for 4.5 ps, cooled it to 1400 K in 9 ps and then to 100 K, and relaxed it. r²SCAN at 500 eV (PAW, Γ point, dipole correction) then relaxed it for up to 12 steps, towards 0.12 eV/Å. Atoms tagged 0 stayed where the potentials put them, and those tagged 2 moved as one body. The undoped stacks' and crystalline oxides' values were calculated beforehand in the DFT code, with the same PAW files. A threshold shift is the vacuum step of a blank, which is the same stack with a layer of HfO₂, less this stack's.", "check_against_measurements": "This method missed its check: for six elements, differences between mean shifts were 0.32 V off, where 0.25 was allowed and predicting no change gives 0.44. That supports a large change's direction, and not its size. The other quantities are unchecked. No measured shift was compared for Ge. Measured with Ti alone, in other stacks: about +0.25 V for 1 nm of its oxide (Maeng et al., Applied Physics Letters 96, 082905, 2010).", "limits": "There is no silicon channel, gate metal or fixed charge, and the layer was put at the interface by hand. The potentials have no explicit long-range electrostatics. PET-MAD's energies favour large dipoles more than r²SCAN's do, so it probably exaggerates differences between layers. The slab's free faces can set its gap. The melt's height is fixed by an assumed volume for each oxide, which the added thickness mostly repeats.", "note": "This is one small glass. Its step scatters from glass to glass by 0.6 to 1.2 V, depending on the layer, so only the mean of many is a prediction. A state's shares are as the DFT code divides it among the atoms, and another division would give other shares.", "zero_of_the_shifts": "The blank only adds HfO₂ to HfO₂, which should shift nothing, yet its vacuum step lies 0.26 ± 0.05 V from that of the stack with no layer, for an unknown cause. So the zero of these shifts is unsure by about that much, and those from the blank were mostly more negative than the measured ones. This layer's mean shift is negative from the blank and positive from the stack with no layer, so the calculation doesn't show which way it moves a threshold.", "threshold_shift_of_all_cells_V": {"mean": -0.12, "standard_error": 0.07, "cells": 124, "mean_from_the_stack_with_no_layer": 0.134}, "r2SCAN": {"vacuum_step_hafnia_less_silica_eV": 0.165, "slab_gap_eV": 2.407, "highest_filled_state_shares": {"O": 0.96, "Si": 0.0, "Hf": 0.04, "Ge": 0.0, "Ti": 0.0}, "lowest_empty_state_shares": {"O": 0.37, "Si": 0.03, "Hf": 0.01, "Ge": 0.16, "Ti": 0.43}, "threshold_shift_V": -2.164, "largest_force_left_eV_per_angstrom": 0.113, "dopants": {"Ge": {"effective_coordination_number": 4.11, "oxygen_bond_angstrom": 1.775, "share_of_its_oxygens_on_Si": 0.24, "share_of_its_oxygens_on_Hf": 0.53}, "Ti": {"effective_coordination_number": 4.56, "oxygen_bond_angstrom": 1.875, "share_of_its_oxygens_on_Si": 0.17, "share_of_its_oxygens_on_Hf": 0.72}}, "Si_O_Si_bridges": 44, "oxygens_on_one_Si": 8, "O_O_bonds": 0}, "HSE06_on_that_structure": {"vacuum_step_hafnia_less_silica_eV": 0.172, "slab_gap_eV": 3.565}, "structure_from_the_learned_potentials": {"cell_angstrom": [10.5, 10.5, 29.0], "elements": "O O O O Si O O Si O O O Si O O Si O O Si O O O O O O O O O O Si O Si O Si O O Si O Si O O O O Si O Si O O Si O O Si Si Si O O Si O O O O O Si Si O Si Si O Si Si Si O O O O O O O O O O O Hf Hf O Hf Hf O O O O O O O O O O O O O Hf O Hf O Hf O O O Hf O O O O Hf O O O O O Hf O Hf O Hf Hf Hf Hf Hf Hf Hf Hf O O O Hf Hf O O Hf O O O Hf O Hf O O Ge O O O Ti O O O O O O Ge O O Ti Ti Ti O O Ge Ge O", "tags": "101111010100111100110011010010011000100010010101010101110000000101001001112111112221212111222121222222121211122211112212112111112122122222221112111111111111111111111111", "positions_angstrom": [[1.106, 1.851, 9.983], [8.316, 8.392, 5.5], [4.914, 3.575, 12.038], [10.067, 9.054, 11.605], [1.573, 2.437, 11.408], [8.602, 4.535, 12.201], [6.318, 6.711, 5.322], [4.149, 3.663, 10.6], [1.421, 1.264, 5.575], [6.507, 0.788, 10.298], [6.534, 1.057, 6.0], [5.37, 5.598, 6.013], [4.036, 0.04, 10.514], [4.236, 5.031, 9.695], [8.458, 8.758, 11.514], [0.228, 2.959, 12.11], [9.181, 1.003, 5.642], [1.27, 0.757, 8.872], [7.682, 9.921, 12.259], [8.36, 1.92, 11.731], [0.269, 9.429, 5.776], [5.67, 9.144, 5.808], [9.209, 2.698, 15.12], [3.607, 7.456, 9.331], [2.613, 5.385, 7.616], [6.284, 3.798, 14.317], [7.86, 4.992, 8.178], [8.038, 2.604, 7.358], [4.806, 3.459, 13.715], [3.978, 0.631, 5.776], [2.709, 4.539, 6.232], [9.337, 6.09, 10.23], [3.289, 10.455, 11.943], [3.137, 3.019, 6.529], [5.168, 0.045, 8.074], [8.206, 8.943, 8.4], [1.09, 9.772, 9.51], [0.126, 0.5, 6.159], [1.202, 4.577, 5.64], [2.591, 0.856, 7.946], [2.336, 1.232, 12.213], [9.595, 8.329, 7.822], [6.825, 8.054, 6.083], [3.633, 4.467, 14.191], [2.78, 1.459, 6.444], [4.577, 2.412, 9.609], [8.992, 4.563, 5.838], [9.126, 6.048, 11.863], [10.44, 6.802, 5.848], [6.083, 1.251, 12.948], [10.389, 5.257, 6.321], [0.892, 8.82, 10.768], [3.793, 6.082, 8.457], [1.292, 7.245, 10.561], [9.352, 3.564, 9.881], [7.121, 0.889, 11.81], [3.939, 5.173, 5.344], [8.042, 10.459, 7.835], [7.034, 8.044, 7.712], [0.086, 0.824, 7.771], [4.993, 6.322, 7.414], [9.786, 8.22, 6.206], [7.77, 4.099, 6.828], [8.077, 8.825, 9.964], [9.235, 4.966, 9.047], [5.08, 0.84, 9.536], [6.305, 4.276, 6.17], [5.329, 0.082, 6.451], [9.243, 3.216, 11.465], [7.97, 1.132, 6.723], [10.423, 5.112, 7.955], [2.297, 9.129, 11.638], [2.562, 1.829, 18.176], [10.077, 2.236, 17.886], [5.703, 7.067, 23.624], [4.415, 3.794, 19.705], [6.921, 2.242, 18.866], [3.838, 3.552, 16.873], [9.977, 8.191, 15.166], [4.248, 2.058, 14.476], [8.466, 1.816, 21.862], [1.746, 8.813, 23.251], [4.332, 0.064, 22.151], [10.233, 0.196, 16.116], [9.579, 3.566, 22.151], [0.84, 5.419, 19.565], [5.744, 5.31, 21.668], [9.894, 0.126, 19.964], [7.725, 4.197, 16.839], [1.086, 5.842, 15.349], [8.145, 7.062, 23.677], [2.893, 0.064, 23.675], [3.216, 5.314, 21.863], [1.736, 3.52, 19.845], [0.452, 7.066, 23.623], [4.455, 7.102, 20.033], [5.703, 3.563, 23.626], [0.495, 8.812, 21.666], [2.893, 3.563, 23.678], [1.745, 5.313, 23.25], [8.144, 0.063, 23.675], [6.998, 8.812, 23.252], [7.372, 7.62, 16.78], [1.746, 1.811, 23.251], [2.308, 5.133, 18.023], [0.494, 5.314, 21.664], [1.506, 2.676, 15.774], [8.424, 3.44, 18.583], [9.721, 3.597, 20.082], [3.216, 1.815, 21.862], [8.468, 8.813, 21.862], [8.465, 5.315, 21.861], [8.656, 6.679, 18.217], [9.651, 7.054, 19.975], [5.279, 6.036, 17.627], [5.253, 8.763, 15.044], [8.144, 3.565, 23.678], [5.744, 1.806, 21.669], [2.835, 5.109, 15.887], [0.493, 1.805, 21.667], [5.866, 0.618, 18.47], [1.896, 8.746, 17.791], [6.996, 1.812, 23.253], [3.388, 8.779, 19.338], [1.198, 9.203, 16.031], [0.858, 1.562, 19.607], [0.365, 8.83, 19.496], [5.482, 5.477, 19.512], [4.33, 3.565, 22.155], [5.511, 0.311, 14.663], [2.893, 7.063, 23.676], [5.744, 8.811, 21.668], [9.726, 8.45, 17.814], [9.582, 0.064, 22.149], [6.996, 5.313, 23.253], [3.216, 8.814, 21.861], [0.453, 3.566, 23.62], [4.331, 7.066, 22.152], [5.703, 0.065, 23.624], [0.452, 0.064, 23.623], [4.562, 10.399, 19.87], [8.41, 9.432, 16.424], [2.153, 8.376, 14.449], [9.582, 7.064, 22.149], [3.95, 6.773, 15.544], [4.128, 9.896, 13.184], [10.432, 1.996, 16.146], [2.497, 0.188, 15.768], [7.422, 10.086, 17.979], [4.74, 8.754, 17.804], [7.946, 4.057, 15.11], [1.743, 7.27, 19.8], [1.875, 10.26, 19.776], [8.729, 5.68, 14.829], [7.467, 5.342, 19.219], [2.579, 3.629, 11.053], [4.998, 0.919, 16.664], [10.218, 6.544, 14.559], [8.108, 7.302, 12.129], [10.423, 6.365, 12.798], [3.197, 1.77, 16.203], [3.808, 8.009, 14.076], [5.42, 7.561, 16.683], [3.899, 7.048, 12.371], [9.99, 5.304, 18.005], [3.048, 3.541, 18.561], [3.005, 7.378, 10.971], [7.369, 10.496, 15.17]]}, "structure_after_r2SCAN": {"cell_angstrom": [10.5, 10.5, 29.0], "elements": "O O O O Si O O Si O O O Si O O Si O O Si O O O O O O O O O O Si O Si O Si O O Si O Si O O O O Si O Si O O Si O O Si Si Si O O Si O O O O O Si Si O Si Si O Si Si Si O O O O O O O O O O O Hf Hf O Hf Hf O O O O O O O O O O O O O Hf O Hf O Hf O O O Hf O O O O Hf O O O O O Hf O Hf O Hf Hf Hf Hf Hf Hf Hf Hf O O O Hf Hf O O Hf O O O Hf O Hf O O Ge O O O Ti O O O O O O Ge O O Ti Ti Ti O O Ge Ge O", "tags": "101111010100111100110011010010011000100010010101010101110000000101001001112111112221212111222121222222121211122211112212112111112122122222221112111111111111111111111111", "positions_angstrom": [[1.074, 1.846, 9.977], [8.316, 8.392, 5.5], [4.963, 3.622, 11.902], [10.061, 9.088, 11.589], [1.584, 2.485, 11.365], [8.599, 4.556, 12.185], [6.318, 6.711, 5.322], [4.178, 3.68, 10.504], [1.421, 1.264, 5.575], [6.537, 0.818, 10.234], [6.534, 1.057, 6.0], [5.37, 5.598, 6.013], [4.01, 0.14, 10.456], [4.28, 5.065, 9.654], [8.454, 8.781, 11.511], [0.27, 3.056, 12.078], [9.181, 1.003, 5.642], [1.27, 0.757, 8.872], [7.658, 9.949, 12.22], [8.443, 1.903, 11.672], [0.269, 9.429, 5.776], [5.67, 9.144, 5.808], [9.33, 2.892, 14.771], [3.59, 7.484, 9.265], [2.613, 5.385, 7.616], [6.315, 3.981, 14.108], [7.86, 4.992, 8.178], [8.038, 2.604, 7.358], [4.837, 3.594, 13.572], [3.978, 0.631, 5.776], [2.709, 4.539, 6.232], [9.312, 6.11, 10.198], [3.28, 10.533, 11.888], [3.137, 3.019, 6.529], [5.168, 0.045, 8.074], [8.206, 8.943, 8.4], [1.074, 9.77, 9.48], [0.126, 0.5, 6.159], [1.202, 4.577, 5.64], [2.591, 0.856, 7.946], [2.316, 1.288, 12.193], [9.595, 8.329, 7.822], [6.825, 8.054, 6.083], [3.654, 4.618, 13.978], [2.78, 1.459, 6.444], [4.626, 2.459, 9.489], [8.992, 4.563, 5.838], [9.117, 6.075, 11.829], [10.44, 6.802, 5.848], [6.104, 1.368, 12.828], [10.389, 5.257, 6.321], [0.887, 8.841, 10.758], [3.793, 6.082, 8.457], [1.308, 7.28, 10.542], [9.36, 3.576, 9.872], [7.156, 0.929, 11.747], [3.939, 5.173, 5.344], [8.042, 10.459, 7.835], [7.034, 8.044, 7.712], [0.086, 0.824, 7.771], [4.993, 6.322, 7.414], [9.786, 8.22, 6.206], [7.77, 4.099, 6.828], [8.078, 8.829, 9.957], [9.235, 4.966, 9.047], [5.101, 0.885, 9.5], [6.305, 4.276, 6.17], [5.329, 0.082, 6.451], [9.271, 3.241, 11.461], [7.97, 1.132, 6.723], [10.423, 5.112, 7.955], [2.308, 9.192, 11.584], [2.603, 2.018, 17.946], [10.122, 2.455, 17.605], [5.754, 7.265, 23.364], [4.476, 3.985, 19.466], [6.978, 2.451, 18.688], [3.901, 3.723, 16.657], [10.009, 8.397, 14.896], [4.292, 2.208, 14.326], [8.517, 2.014, 21.602], [1.797, 9.011, 22.99], [4.383, 0.262, 21.891], [10.289, 0.404, 15.866], [9.631, 3.764, 21.891], [0.891, 5.602, 19.316], [5.795, 5.508, 21.408], [9.948, 0.33, 19.687], [7.749, 4.172, 16.558], [1.13, 6.06, 15.208], [8.196, 7.26, 23.416], [2.945, 0.261, 23.415], [3.268, 5.512, 21.603], [1.804, 3.719, 19.609], [0.504, 7.264, 23.362], [4.52, 7.27, 19.773], [5.754, 3.761, 23.366], [0.547, 9.01, 21.405], [2.945, 3.761, 23.418], [1.796, 5.511, 22.99], [8.196, 0.261, 23.415], [7.049, 9.01, 22.992], [7.45, 7.848, 16.583], [1.797, 2.009, 22.991], [2.363, 5.32, 17.788], [0.545, 5.512, 21.404], [1.578, 2.883, 15.541], [8.475, 3.636, 18.352], [9.809, 3.794, 19.817], [3.268, 2.013, 21.602], [8.519, 9.011, 21.601], [8.516, 5.512, 21.6], [8.739, 6.898, 17.989], [9.695, 7.276, 19.716], [5.371, 6.156, 17.383], [5.344, 8.889, 14.875], [8.196, 3.763, 23.418], [5.795, 2.003, 21.408], [2.862, 5.257, 15.685], [0.544, 2.003, 21.406], [5.944, 0.82, 18.307], [2.003, 8.94, 17.557], [7.048, 2.01, 22.992], [3.459, 8.952, 19.108], [1.227, 9.373, 15.835], [0.906, 1.765, 19.367], [0.444, 9.043, 19.256], [5.562, 5.652, 19.277], [4.382, 3.763, 21.895], [5.54, 0.449, 14.554], [2.945, 7.261, 23.416], [5.796, 9.009, 21.408], [9.865, 8.658, 17.52], [9.633, 0.262, 21.889], [7.048, 5.511, 22.993], [3.268, 9.012, 21.601], [0.505, 3.763, 23.36], [4.383, 7.263, 21.892], [5.755, 0.263, 23.364], [0.504, 0.262, 23.362], [4.604, 10.59, 19.631], [8.471, 9.661, 16.236], [2.221, 8.519, 14.295], [9.633, 7.262, 21.889], [4.013, 6.905, 15.377], [4.177, 10.005, 13.081], [10.49, 2.202, 15.877], [2.53, 0.358, 15.565], [7.508, 10.298, 17.801], [4.845, 8.898, 17.605], [8.004, 4.194, 14.849], [1.79, 7.452, 19.557], [1.93, 10.466, 19.527], [8.74, 5.879, 14.73], [7.546, 5.523, 18.928], [2.605, 3.63, 10.928], [5.04, 1.081, 16.515], [10.239, 6.715, 14.432], [8.096, 7.322, 12.109], [10.447, 6.406, 12.687], [3.229, 1.93, 16.04], [3.884, 8.12, 13.95], [5.517, 7.708, 16.492], [3.992, 7.141, 12.258], [10.03, 5.504, 17.742], [3.111, 3.733, 18.336], [3.023, 7.451, 10.915], [7.41, 10.721, 15.002]]}, "run_times": ["melt and quench of 2 cells with the learned potential PET-MAD, 64 runs (168 atoms): 2,103 to 5,665 s each on 4 vCPUs (AMD EPYC, Intel Xeon).", "r²SCAN relaxation, 126 runs (168 atoms): 106 to 608 s each on 16 vCPUs (AMD EPYC, Intel Xeon).", "HSE06 single point, 4 runs (168 atoms): 455 to 755 s each on 16 vCPUs (AMD EPYC)."]}